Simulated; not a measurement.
{"series": "Hyperfine couplings: single H atoms in oxygen vacancies in amorphous In–Ga–Zn oxides with In:Ga = 1:3", "what_changes": "Zn's share of the cations, and the rate of cooling where the members' names differ in it", "about": "These values are gathered from the members' own records, and the series may have further members that aren't given here. A pair of members is compared in the methods that have both. The methods disagree on it if two put it in opposite orders, each by more than any stated margin, and it's otherwise too close to tell if one is within that margin. Signs are counted likewise. A percentage is null where the mean size is within the margin. Agreement between methods doesn't show that they're right.", "quantities": [{"quantity": "the mean over a film of the standard deviation of the whole ESR pattern at charge 0 (with one electron trapped on metals), in mT", "methods_and_checks": ["Plane-wave PAW DFT in VASP 6.6.1, with the potentials In_d, Ga_d_GW, Zn, O and H, at 450 eV, in a periodic amorphous cell of about 72 metal atoms, made self-consistent at the one k-point (¼, ¼, ¼). Each run begins with a rough one in PBEsol, which in a charged cell gives a BRMIX warning, as it starts from neutral atoms. Every run is a single point at a structure that r²SCAN relaxed in our DFT code, in a cell that a learned potential had quenched. A defect's structure is a minimum from a search about one site. It needn't be the lowest there, nor its charge the stable one. The cell has one defect for about 100 O, and a uniform background cancels any charge. Its O are matched to the perfect film's by the least movement, which also names any vacant site, and a distance from the defect is from the nearest of that site and its H. r²SCAN and LAK are meta-GGAs, and HSE06 is a screened hybrid. A hyperfine coupling, as ESR or ENDOR sees it, is between the cell's one unpaired electron and a nucleus, with the atoms at rest, scalar relativity and no spin–orbit coupling. It has an isotropic (Fermi contact) part and a dipolar one, and its principal values include both. The core's polarisation is included for O, and left out for the metals. The nuclear g-factors are 5.586 for ¹H, −0.758 for ¹⁷O, 1.231 for ¹¹⁵In, 1.344 for ⁶⁹Ga and 0.350 for ⁶⁷Zn, from PySCF's table. An atom's spin is that within its own sphere, so the atoms' spins add up to less than one, and H's small sphere holds only about 37% of a neutral H atom's. The spread is the share of the atoms over which the spin lies, by the participation ratio of their spins' sizes. The pattern's standard deviation is that in field of all the ESR lines together, resolved splittings included, from the couplings of all the cell's In, Ga and H, taken as those isotopes, over all directions, at a g of 2 and in a much greater field. It isn't one line's width, and where one nucleus gives most of it, ESR may see separate lines. In, Ga and Zn count as bonded to O within 2.65, 2.35 and 2.5 Å, and to H within 2.45, 2.2 and 2.25, and H to O within 1.3. Such a form is almost never the stable one, and many sites have none. Of about 2,100, 99% lay over the mean of the two neighbouring charges in HSE06, and a neutral H atom by 1.7 to 3.2 eV. In eight small radicals in r²SCAN, each element's largest principal values were on average within 3% of those of PySCF with all electrons. In another, whose spin lies in a p orbital of O, r²SCAN's isotropic part there was 50% too large, and HSE06's 4%. At a Zn with spin in its d shell, the core's term that is left out can exceed the isotropic coupling. In six defects' cells in r²SCAN, four k-points moved the largest isotropic coupling by at most 3%, though in three the gap closed, so a larger cell, which wasn't tried, might not hold the electron so. LAK's and HSE06's values are at r²SCAN's structure, and would differ at their own. No second code has repeated a film. Against the largest principal values at ten nuclei, of interstitial Zn in ZnSe, H in CaF₂, muonium in MgO and the radicals ZnH, GaO and InO, HSE06's median miss was 5%, with eight within 30%, which passes our bars of 15% and three quarters. r²SCAN's was 5%, and LAK's 6%. But the only Ga and In among them, in GaO and InO, were 46 and 68% too small in HSE06, 30 and 44% in r²SCAN, and 10 and 12% in LAK. We found no measured coupling of a vacancy, or in a film. Sites with no such form, which can be most of them, give no value. Two sites that lead to one form count once, and a quantity is over those that have it in all its methods. The methods share their atoms, so they can agree on a difference that is only the sample's scatter."], "members": [{"member": "In:Ga:Zn = 1:3:2, cooled at 10 K/ps", "note": "Over 23 values, with a standard error of about 34.1. In 7, the form lies over another that a wider search found at its site. In 5, the form is shallow in r²SCAN, and may ionise in a larger cell. In 1, the form is a separate and much higher structure.", "r²SCAN": 172.1, "LAK": 174.6, "HSE06": 178.9}, {"member": "In:Ga:Zn = 1:3:6, cooled at 10 K/ps", "note": "Over 28 values, with a standard error of about 35.6. In 13, the form is shallow in r²SCAN, and may ionise in a larger cell. In 8, the form lies over another that a wider search found at its site.", "r²SCAN": 130.0, "LAK": 135.2, "HSE06": 140.9}], "agreement": {"margin": 50.3, "all methods": {"on_each_member's_sign": {"agree": 2, "disagree": 0}, "on_each_pair's_order": {"agree": 0, "disagree": 0, "too_close_to_tell": 1}}, "LAK against r²SCAN": {"on_each_member's_sign": {"agree": 2, "disagree": 0}, "on_each_pair's_order": {"agree": 0, "disagree": 0, "too_close_to_tell": 1}, "mean_difference": 3.85, "mean_absolute_difference_as_percent_of_the_mean_size": 2.5, "mean_absolute_difference_in_changes_between_members_as_percent_of_their_mean_size": null}, "HSE06 against r²SCAN": {"on_each_member's_sign": {"agree": 2, "disagree": 0}, "on_each_pair's_order": {"agree": 0, "disagree": 0, "too_close_to_tell": 1}, "mean_difference": 8.85, "mean_absolute_difference_as_percent_of_the_mean_size": 5.9, "mean_absolute_difference_in_changes_between_members_as_percent_of_their_mean_size": null}}}, {"quantity": "the mean over a film of ¹H's isotropic coupling at an H that isn't a hydroxyl's at charge 0 (with one electron trapped on metals), in MHz", "methods_and_checks": ["Plane-wave PAW DFT in VASP 6.6.1, with the potentials In_d, Ga_d_GW, Zn, O and H, at 450 eV, in a periodic amorphous cell of about 72 metal atoms, made self-consistent at the one k-point (¼, ¼, ¼). Each run begins with a rough one in PBEsol, which in a charged cell gives a BRMIX warning, as it starts from neutral atoms. Every run is a single point at a structure that r²SCAN relaxed in our DFT code, in a cell that a learned potential had quenched. A defect's structure is a minimum from a search about one site. It needn't be the lowest there, nor its charge the stable one. The cell has one defect for about 100 O, and a uniform background cancels any charge. Its O are matched to the perfect film's by the least movement, which also names any vacant site, and a distance from the defect is from the nearest of that site and its H. r²SCAN and LAK are meta-GGAs, and HSE06 is a screened hybrid. A hyperfine coupling, as ESR or ENDOR sees it, is between the cell's one unpaired electron and a nucleus, with the atoms at rest, scalar relativity and no spin–orbit coupling. It has an isotropic (Fermi contact) part and a dipolar one, and its principal values include both. The core's polarisation is included for O, and left out for the metals. The nuclear g-factors are 5.586 for ¹H, −0.758 for ¹⁷O, 1.231 for ¹¹⁵In, 1.344 for ⁶⁹Ga and 0.350 for ⁶⁷Zn, from PySCF's table. An atom's spin is that within its own sphere, so the atoms' spins add up to less than one, and H's small sphere holds only about 37% of a neutral H atom's. The spread is the share of the atoms over which the spin lies, by the participation ratio of their spins' sizes. The pattern's standard deviation is that in field of all the ESR lines together, resolved splittings included, from the couplings of all the cell's In, Ga and H, taken as those isotopes, over all directions, at a g of 2 and in a much greater field. It isn't one line's width, and where one nucleus gives most of it, ESR may see separate lines. In, Ga and Zn count as bonded to O within 2.65, 2.35 and 2.5 Å, and to H within 2.45, 2.2 and 2.25, and H to O within 1.3. Such a form is almost never the stable one, and many sites have none. Of about 2,100, 99% lay over the mean of the two neighbouring charges in HSE06, and a neutral H atom by 1.7 to 3.2 eV. In eight small radicals in r²SCAN, each element's largest principal values were on average within 3% of those of PySCF with all electrons. In another, whose spin lies in a p orbital of O, r²SCAN's isotropic part there was 50% too large, and HSE06's 4%. At a Zn with spin in its d shell, the core's term that is left out can exceed the isotropic coupling. In six defects' cells in r²SCAN, four k-points moved the largest isotropic coupling by at most 3%, though in three the gap closed, so a larger cell, which wasn't tried, might not hold the electron so. LAK's and HSE06's values are at r²SCAN's structure, and would differ at their own. No second code has repeated a film. Against the largest principal values at ten nuclei, of interstitial Zn in ZnSe, H in CaF₂, muonium in MgO and the radicals ZnH, GaO and InO, HSE06's median miss was 5%, with eight within 30%, which passes our bars of 15% and three quarters. r²SCAN's was 5%, and LAK's 6%. But the only Ga and In among them, in GaO and InO, were 46 and 68% too small in HSE06, 30 and 44% in r²SCAN, and 10 and 12% in LAK. We found no measured coupling of a vacancy, or in a film. Sites with no such form, which can be most of them, give no value. Two sites that lead to one form count once, and a quantity is over those that have it in all its methods. The methods share their atoms, so they can agree on a difference that is only the sample's scatter."], "members": [{"member": "In:Ga:Zn = 1:3:2, cooled at 10 K/ps", "note": "Over 23 values, with a standard error of about 14. In 7, the form lies over another that a wider search found at its site. In 5, the form is shallow in r²SCAN, and may ionise in a larger cell. In 1, the form is a separate and much higher structure."}, {"member": "In:Ga:Zn = 1:3:6, cooled at 10 K/ps", "note": "Over 28 values, with a standard error of about 12. In 13, the form is shallow in r²SCAN, and may ionise in a larger cell. In 8, the form lies over another that a wider search found at its site.", "LAK": 54.0, "HSE06": 53.0}]}, {"quantity": "the mean over a film of ¹¹⁵In's isotropic coupling at the metal with the most spin at charge 0 (with one electron trapped on metals), in MHz", "methods_and_checks": ["Plane-wave PAW DFT in VASP 6.6.1, with the potentials In_d, Ga_d_GW, Zn, O and H, at 450 eV, in a periodic amorphous cell of about 72 metal atoms, made self-consistent at the one k-point (¼, ¼, ¼). Each run begins with a rough one in PBEsol, which in a charged cell gives a BRMIX warning, as it starts from neutral atoms. Every run is a single point at a structure that r²SCAN relaxed in our DFT code, in a cell that a learned potential had quenched. A defect's structure is a minimum from a search about one site. It needn't be the lowest there, nor its charge the stable one. The cell has one defect for about 100 O, and a uniform background cancels any charge. Its O are matched to the perfect film's by the least movement, which also names any vacant site, and a distance from the defect is from the nearest of that site and its H. r²SCAN and LAK are meta-GGAs, and HSE06 is a screened hybrid. A hyperfine coupling, as ESR or ENDOR sees it, is between the cell's one unpaired electron and a nucleus, with the atoms at rest, scalar relativity and no spin–orbit coupling. It has an isotropic (Fermi contact) part and a dipolar one, and its principal values include both. The core's polarisation is included for O, and left out for the metals. The nuclear g-factors are 5.586 for ¹H, −0.758 for ¹⁷O, 1.231 for ¹¹⁵In, 1.344 for ⁶⁹Ga and 0.350 for ⁶⁷Zn, from PySCF's table. An atom's spin is that within its own sphere, so the atoms' spins add up to less than one, and H's small sphere holds only about 37% of a neutral H atom's. The spread is the share of the atoms over which the spin lies, by the participation ratio of their spins' sizes. The pattern's standard deviation is that in field of all the ESR lines together, resolved splittings included, from the couplings of all the cell's In, Ga and H, taken as those isotopes, over all directions, at a g of 2 and in a much greater field. It isn't one line's width, and where one nucleus gives most of it, ESR may see separate lines. In, Ga and Zn count as bonded to O within 2.65, 2.35 and 2.5 Å, and to H within 2.45, 2.2 and 2.25, and H to O within 1.3. Such a form is almost never the stable one, and many sites have none. Of about 2,100, 99% lay over the mean of the two neighbouring charges in HSE06, and a neutral H atom by 1.7 to 3.2 eV. In eight small radicals in r²SCAN, each element's largest principal values were on average within 3% of those of PySCF with all electrons. In another, whose spin lies in a p orbital of O, r²SCAN's isotropic part there was 50% too large, and HSE06's 4%. At a Zn with spin in its d shell, the core's term that is left out can exceed the isotropic coupling. In six defects' cells in r²SCAN, four k-points moved the largest isotropic coupling by at most 3%, though in three the gap closed, so a larger cell, which wasn't tried, might not hold the electron so. LAK's and HSE06's values are at r²SCAN's structure, and would differ at their own. No second code has repeated a film. Against the largest principal values at ten nuclei, of interstitial Zn in ZnSe, H in CaF₂, muonium in MgO and the radicals ZnH, GaO and InO, HSE06's median miss was 5%, with eight within 30%, which passes our bars of 15% and three quarters. r²SCAN's was 5%, and LAK's 6%. But the only Ga and In among them, in GaO and InO, were 46 and 68% too small in HSE06, 30 and 44% in r²SCAN, and 10 and 12% in LAK. We found no measured coupling of a vacancy, or in a film. Sites with no such form, which can be most of them, give no value. Two sites that lead to one form count once, and a quantity is over those that have it in all its methods. The methods share their atoms, so they can agree on a difference that is only the sample's scatter."], "members": [{"member": "In:Ga:Zn = 1:3:2, cooled at 10 K/ps", "note": "Over 4 values, with a standard error of about 796.", "r²SCAN": 4585.0, "LAK": 4699.0, "HSE06": 4775.0}, {"member": "In:Ga:Zn = 1:3:6, cooled at 10 K/ps", "note": "Over 4 values, with a standard error of about 542. In 4, the form is shallow in r²SCAN, and may ionise in a larger cell. In 1, the form lies over another that a wider search found at its site.", "r²SCAN": 5262.0, "LAK": 5531.0, "HSE06": 5868.0}], "agreement": {"margin": 1126.0, "all methods": {"on_each_member's_sign": {"agree": 2, "disagree": 0}, "on_each_pair's_order": {"agree": 0, "disagree": 0, "too_close_to_tell": 1}}, "LAK against r²SCAN": {"on_each_member's_sign": {"agree": 2, "disagree": 0}, "on_each_pair's_order": {"agree": 0, "disagree": 0, "too_close_to_tell": 1}, "mean_difference": 192.0, "mean_absolute_difference_as_percent_of_the_mean_size": 3.9, "mean_absolute_difference_in_changes_between_members_as_percent_of_their_mean_size": null}, "HSE06 against r²SCAN": {"on_each_member's_sign": {"agree": 2, "disagree": 0}, "on_each_pair's_order": {"agree": 0, "disagree": 0, "too_close_to_tell": 1}, "mean_difference": 398.0, "mean_absolute_difference_as_percent_of_the_mean_size": 8.1, "mean_absolute_difference_in_changes_between_members_as_percent_of_their_mean_size": null}}}, {"quantity": "the mean over a film of ⁶⁹Ga's isotropic coupling at the metal with the most spin at charge 0 (with one electron trapped on metals), in MHz", "methods_and_checks": ["Plane-wave PAW DFT in VASP 6.6.1, with the potentials In_d, Ga_d_GW, Zn, O and H, at 450 eV, in a periodic amorphous cell of about 72 metal atoms, made self-consistent at the one k-point (¼, ¼, ¼). Each run begins with a rough one in PBEsol, which in a charged cell gives a BRMIX warning, as it starts from neutral atoms. Every run is a single point at a structure that r²SCAN relaxed in our DFT code, in a cell that a learned potential had quenched. A defect's structure is a minimum from a search about one site. It needn't be the lowest there, nor its charge the stable one. The cell has one defect for about 100 O, and a uniform background cancels any charge. Its O are matched to the perfect film's by the least movement, which also names any vacant site, and a distance from the defect is from the nearest of that site and its H. r²SCAN and LAK are meta-GGAs, and HSE06 is a screened hybrid. A hyperfine coupling, as ESR or ENDOR sees it, is between the cell's one unpaired electron and a nucleus, with the atoms at rest, scalar relativity and no spin–orbit coupling. It has an isotropic (Fermi contact) part and a dipolar one, and its principal values include both. The core's polarisation is included for O, and left out for the metals. The nuclear g-factors are 5.586 for ¹H, −0.758 for ¹⁷O, 1.231 for ¹¹⁵In, 1.344 for ⁶⁹Ga and 0.350 for ⁶⁷Zn, from PySCF's table. An atom's spin is that within its own sphere, so the atoms' spins add up to less than one, and H's small sphere holds only about 37% of a neutral H atom's. The spread is the share of the atoms over which the spin lies, by the participation ratio of their spins' sizes. The pattern's standard deviation is that in field of all the ESR lines together, resolved splittings included, from the couplings of all the cell's In, Ga and H, taken as those isotopes, over all directions, at a g of 2 and in a much greater field. It isn't one line's width, and where one nucleus gives most of it, ESR may see separate lines. In, Ga and Zn count as bonded to O within 2.65, 2.35 and 2.5 Å, and to H within 2.45, 2.2 and 2.25, and H to O within 1.3. Such a form is almost never the stable one, and many sites have none. Of about 2,100, 99% lay over the mean of the two neighbouring charges in HSE06, and a neutral H atom by 1.7 to 3.2 eV. In eight small radicals in r²SCAN, each element's largest principal values were on average within 3% of those of PySCF with all electrons. In another, whose spin lies in a p orbital of O, r²SCAN's isotropic part there was 50% too large, and HSE06's 4%. At a Zn with spin in its d shell, the core's term that is left out can exceed the isotropic coupling. In six defects' cells in r²SCAN, four k-points moved the largest isotropic coupling by at most 3%, though in three the gap closed, so a larger cell, which wasn't tried, might not hold the electron so. LAK's and HSE06's values are at r²SCAN's structure, and would differ at their own. No second code has repeated a film. Against the largest principal values at ten nuclei, of interstitial Zn in ZnSe, H in CaF₂, muonium in MgO and the radicals ZnH, GaO and InO, HSE06's median miss was 5%, with eight within 30%, which passes our bars of 15% and three quarters. r²SCAN's was 5%, and LAK's 6%. But the only Ga and In among them, in GaO and InO, were 46 and 68% too small in HSE06, 30 and 44% in r²SCAN, and 10 and 12% in LAK. We found no measured coupling of a vacancy, or in a film. Sites with no such form, which can be most of them, give no value. Two sites that lead to one form count once, and a quantity is over those that have it in all its methods. The methods share their atoms, so they can agree on a difference that is only the sample's scatter."], "members": [{"member": "In:Ga:Zn = 1:3:2, cooled at 10 K/ps", "note": "Over 17 values, with a standard error of about 232. In 7, the form lies over another that a wider search found at its site. In 4, the form is shallow in r²SCAN, and may ionise in a larger cell. In 1, the form is a separate and much higher structure.", "r²SCAN": 2155.0, "LAK": 2243.0, "HSE06": 2206.0}, {"member": "In:Ga:Zn = 1:3:6, cooled at 10 K/ps", "note": "Over 16 values, with a standard error of about 191. In 4, the form is shallow in r²SCAN, and may ionise in a larger cell. In 5, the form lies over another that a wider search found at its site."}]}]}